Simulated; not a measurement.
{"formula": "C32H30Fe2N4O2", "space_group": "P-1", "property": "spin–orbit splittings at the band edges", "method": {"name": "r²SCAN with spin–orbit coupling", "program": "dft", "known_error": "In our tests on 11 semiconductors with no atom heavier than tellurium, r²SCAN's split-off energies were typically 5% under the measured ones (in Carrier and Wei, arXiv:cond-mat/0403409), while its gaps are usually too narrow, and its spin splittings have had only one test against measurement (Sakano et al., arXiv:1205.3005)."}, "notes": ["The bands, and so the gap, were made self-consistent with spin–orbit coupling, with no atom moved.", "The crystal has an inversion, which with time reversal keeps every level twofold, so no band's spins are split.", "Coordinates of k are in the reciprocal axes of the conventional cell.", "The remaining notes are on the crystal's structure and ground state.", "In a crystal of molecules, the gap in r²SCAN+rVV10 was typically 35 to 45% narrower than by G₀W₀ in our tests."], "caution": "The crystal's structure or ground state is in some doubt; see the notes after the results.", "values": {"r²SCAN_gap_without_the_coupling_eV": 2.59, "r²SCAN_gap_with_the_coupling_eV": 2.57, "valence_top_at": "zone-boundary point k = (0.5, 0.5, 0)", "conduction_bottom_at": "near k = (0.04, 0.08, 0.29)", "valence_spin_splitting_meV": 0, "valence_spin_splitting_coefficient_α_eV_Å": 0, "conduction_spin_splitting_meV": 0, "conduction_spin_splitting_coefficient_α_eV_Å": 0}, "structure": {"cell": {"a": 6.981, "b": 9.975, "c": 10.367, "alpha": 63.28, "beta": 76.28, "gamma": 72.23}, "sites": [["N", "2i", -0.0022, 0.1283, 0.1284], ["N", "2i", 0.1845, 0.8638, 0.7873], ["H", "2i", 0.0488, 0.7226, 0.3205], ["H", "2i", 0.0555, 0.4626, 0.1148], ["H", "2i", 0.0819, 0.9156, 0.3983], ["H", "2i", 0.0585, 0.3764, 0.4011], ["H", "2i", 0.1105, 0.0977, 0.3561], ["H", "2i", 0.3303, 0.6064, 0.4721], ["H", "2i", 0.3436, 0.7312, 0.1009], ["H", "2i", 0.3332, 0.4693, 0.9343], ["H", "2i", 0.331, 0.249, 0.5334], ["H", "2i", 0.3415, 0.2351, 0.1188], ["H", "2i", 0.3864, 0.1115, 0.9879], ["H", "2i", 0.4036, 0.8514, 0.2764], ["H", "2i", 0.3937, 0.3028, 0.2361], ["H", "2i", 0.419, 0.105, 0.293], ["H", "2i", 0.569, 0.5099, 0.6795], ["Fe", "2i", 0.24, 0.3727, 0.7443], ["C", "2i", 0.0109, 0.0188, 0.4198], ["C", "2i", 0.0484, 0.8171, 1.0057], ["C", "2i", 0.0737, 0.5914, 0.6527], ["C", "2i", 0.0752, 0.5463, 0.8042], ["C", "2i", 0.0926, 0.2375, 0.7252], ["C", "2i", 0.1122, 0.1899, 0.8751], ["C", "2i", 0.1912, 0.9117, 0.637], ["C", "2i", 0.2784, 0.5807, 0.5856], ["C", "2i", 0.2618, 0.7747, 0.0086], ["C", "2i", 0.2805, 0.508, 0.8307], ["C", "2i", 0.2911, 0.2245, 0.6477], ["C", "2i", 0.3459, 0.8058, 0.8674], ["C", "2i", 0.3238, 0.1505, 0.8881], ["C", "2i", 0.4058, 0.5291, 0.6957], ["C", "2i", 0.4335, 0.1709, 0.7487], ["C", "2i", 0.4397, 0.2103, 0.198], ["O", "2i", 0.3511, 0.8963, 0.5618]], "relaxed_in": "r²SCAN+rVV10", "starting_structure": "a measured one from the Crystallography Open Database"}, "ground_state": {"method": "r²SCAN+rVV10", "program": "dft", "energy_above_hull_meV_per_atom": 214, "magnetic_order": "none"}, "notes_on_the_results": {"notes": ["Without the coupling, the valence edge at the zone-boundary point k = (0.5, 0.5, 0) has three levels within 87 meV. With it, the second pair of levels there lies 32 meV lower than the first, and the third 124 meV lower. The closest fit to one threefold level has a split-off energy of 85 meV. That doesn't count as a value, since without the coupling another level lies only 6.6 meV beyond them, and may be among those pairs.", "Without the coupling, the conduction edge isn't a threefold level that lies clear of the other bands, so it gets no split-off energy.", "The remaining notes are on the crystal's structure and ground state.", "The crystal's relaxation moved far from the starting structure.", "Its volume ends 8% smaller than in the measured structure from which it began. The calculation leaves out thermal and zero-point expansion."]}, "run_times": {"this_property": ["r²SCAN single point, 2 runs (70 atoms): 13 s (24 k-points) and 23 s (72 k-points) on 16 vCPUs (AMD EPYC).", "r²SCAN single point with band energies, 2 runs (70 atoms, 24 k-points): 19 s (bands at 52 k-points) and 24 s (bands at 78 k-points) on 16 vCPUs (AMD EPYC).", "r²SCAN+SOC single point with band energies (70 atoms, 24 k-points, with a search for the band edges over many further k-points): 36 s on 16 vCPUs (AMD EPYC).", "Together these used 31 vCPU-minutes."]}}